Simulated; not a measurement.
{"series": "On fluorinated wurtzite ZnO(10-10), with 11.9 F per nm², one Zn atom takes one OiPr after another", "what_changes": "their number", "about": "These values are gathered from the members' own records, and the series may have further members that aren't given here. A pair of members is compared in the methods that have both. The methods disagree on it if two put it in opposite orders, each by more than any stated margin, and it's otherwise too close to tell if one is within that margin. Signs are counted likewise. A percentage is null where the mean size is within the margin. Agreement between methods doesn't show that they're right.", "quantities": [{"quantity": "the energy to take up the last ligand from its acid, in eV", "methods_and_checks": ["A model of a step in thermal atomic layer etching. Materials and reagents are varied systematically, so this pair needn't be a known or workable etch. Each value is the energy of its equation's right side less the left, so a large positive one is a very unfavourable step. What isn't in square brackets is a gas. Each gas is the one written molecule, though some would condense or form dimers, as those of Al and Ga do strongly. Plane-wave PAW DFT, with no zero-point terms. Learned potentials proposed the structures, r²SCAN+rVV10 converged them, and any other method is a single point on those. RPBE has no dispersion term, so can put a state that dispersion binds, as it does a large adsorbed molecule, far too high. This sort missed our check against the temperatures at which chlorosilanes and TiCl₄ begin to etch fluoride powders, which tests only an order. Over 17 cases, the energy of an atom's whole removal from one flat face in r²SCAN+rVV10 put 28 of 38 like pairs (74%) in the measured order, where the mark was 75% and chance gives 50%. Those cases rest on seven slabs, and no other ligand or sort of surface was tested. With two or more ligands on the atom, one search alone can miss a far lower form. "], "members": [{"member": "1", "note": "[surface] + iPrOH → [Zn with 1 OiPr] + HF. OiPr is isopropoxide. The whole face can rebuild to a lower form.", "r²SCAN+rVV10": -0.3, "HSE06-D3(BJ)": -0.29, "rev-vdW-DF2": -0.29, "RPBE": 0.33, "ωB97M-V": -0.32}, {"member": "2", "note": "[Zn with 1 OiPr] + iPrOH → [Zn with 2 OiPr] + HF. OiPr is isopropoxide. The whole face can rebuild to a lower form.", "r²SCAN+rVV10": 0.0, "HSE06-D3(BJ)": -0.03, "rev-vdW-DF2": 0.01, "RPBE": 0.65, "ωB97M-V": -0.04}], "agreement": {"margin": 0.03, "all methods but RPBE": {"on_each_member's_sign": {"agree": 1, "disagree": 0, "too_close_to_tell": 1}, "on_each_pair's_order": {"agree": 1, "disagree": 0}}, "all methods": {"on_each_member's_sign": {"agree": 0, "disagree": 2}, "on_each_pair's_order": {"agree": 1, "disagree": 0}}, "HSE06-D3(BJ) against r²SCAN+rVV10": {"on_each_member's_sign": {"agree": 1, "disagree": 0, "too_close_to_tell": 1}, "on_each_pair's_order": {"agree": 1, "disagree": 0}, "mean_difference": -0.01, "mean_absolute_difference_as_percent_of_the_mean_size": 13.3, "mean_absolute_difference_in_changes_between_members_as_percent_of_their_mean_size": 13.3}, "rev-vdW-DF2 against r²SCAN+rVV10": {"on_each_member's_sign": {"agree": 1, "disagree": 0, "too_close_to_tell": 1}, "on_each_pair's_order": {"agree": 1, "disagree": 0}, "mean_difference": 0.01, "mean_absolute_difference_as_percent_of_the_mean_size": 6.7, "mean_absolute_difference_in_changes_between_members_as_percent_of_their_mean_size": 0.0}, "ωB97M-V against r²SCAN+rVV10": {"on_each_member's_sign": {"agree": 1, "disagree": 0, "too_close_to_tell": 1}, "on_each_pair's_order": {"agree": 1, "disagree": 0}, "mean_difference": -0.03, "mean_absolute_difference_as_percent_of_the_mean_size": 20.0, "mean_absolute_difference_in_changes_between_members_as_percent_of_their_mean_size": 6.7}, "RPBE against r²SCAN+rVV10": {"on_each_member's_sign": {"agree": 0, "disagree": 1, "too_close_to_tell": 1}, "on_each_pair's_order": {"agree": 1, "disagree": 0}, "mean_difference": 0.64, "mean_absolute_difference_as_percent_of_the_mean_size": 426.7, "mean_absolute_difference_in_changes_between_members_as_percent_of_their_mean_size": 6.7}}}, {"quantity": "the energy for the atom to leave with its ligands, in eV", "methods_and_checks": ["A model of a step in thermal atomic layer etching. Materials and reagents are varied systematically, so this pair needn't be a known or workable etch. Each value is the energy of its equation's right side less the left, so a large positive one is a very unfavourable step. What isn't in square brackets is a gas. Each gas is the one written molecule, though some would condense or form dimers, as those of Al and Ga do strongly. Plane-wave PAW DFT, with no zero-point terms. Learned potentials proposed the structures, r²SCAN+rVV10 converged them, and any other method is a single point on those. RPBE has no dispersion term, so can put a state that dispersion binds, as it does a large adsorbed molecule, far too high. This sort missed our check against the temperatures at which chlorosilanes and TiCl₄ begin to etch fluoride powders, which tests only an order. Over 17 cases, the energy of an atom's whole removal from one flat face in r²SCAN+rVV10 put 28 of 38 like pairs (74%) in the measured order, where the mark was 75% and chance gives 50%. Those cases rest on seven slabs, and no other ligand or sort of surface was tested. With two or more ligands on the atom, one search alone can miss a far lower form. "], "members": [{"member": "1", "note": "[Zn with 1 OiPr] → [vacancy] + ZnF(OiPr). Around the vacancy, 1 of the surface's own O has changed site. That state's energy includes this, on which the methods can differ much. The whole face can rebuild to a lower form.", "r²SCAN+rVV10": 3.32, "HSE06-D3(BJ)": 3.17, "rev-vdW-DF2": 2.76, "RPBE": 1.44, "ωB97M-V": 3.31}, {"member": "2", "note": "[Zn with 2 OiPr] → [vacancy] + Zn(OiPr)₂. Around the vacancy, 1 of the surface's own O has changed site. That state's energy includes this, on which the methods can differ much. The whole face can rebuild to a lower form.", "r²SCAN+rVV10": 3.66, "HSE06-D3(BJ)": 3.54, "rev-vdW-DF2": 3.08, "RPBE": 1.27, "ωB97M-V": 3.71}], "agreement": {"margin": 0.03, "all methods but RPBE": {"on_each_member's_sign": {"agree": 2, "disagree": 0}, "on_each_pair's_order": {"agree": 1, "disagree": 0}}, "all methods": {"on_each_member's_sign": {"agree": 2, "disagree": 0}, "on_each_pair's_order": {"agree": 0, "disagree": 1}}, "HSE06-D3(BJ) against r²SCAN+rVV10": {"on_each_member's_sign": {"agree": 2, "disagree": 0}, "on_each_pair's_order": {"agree": 1, "disagree": 0}, "mean_difference": -0.135, "mean_absolute_difference_as_percent_of_the_mean_size": 3.9, "mean_absolute_difference_in_changes_between_members_as_percent_of_their_mean_size": 8.8}, "rev-vdW-DF2 against r²SCAN+rVV10": {"on_each_member's_sign": {"agree": 2, "disagree": 0}, "on_each_pair's_order": {"agree": 1, "disagree": 0}, "mean_difference": -0.57, "mean_absolute_difference_as_percent_of_the_mean_size": 16.3, "mean_absolute_difference_in_changes_between_members_as_percent_of_their_mean_size": 5.9}, "ωB97M-V against r²SCAN+rVV10": {"on_each_member's_sign": {"agree": 2, "disagree": 0}, "on_each_pair's_order": {"agree": 1, "disagree": 0}, "mean_difference": 0.02, "mean_absolute_difference_as_percent_of_the_mean_size": 0.9, "mean_absolute_difference_in_changes_between_members_as_percent_of_their_mean_size": 17.6}, "RPBE against r²SCAN+rVV10": {"on_each_member's_sign": {"agree": 2, "disagree": 0}, "on_each_pair's_order": {"agree": 0, "disagree": 1}, "mean_difference": -2.13, "mean_absolute_difference_as_percent_of_the_mean_size": 61.2, "mean_absolute_difference_in_changes_between_members_as_percent_of_their_mean_size": 150.0}}}, {"quantity": "the energy of the whole removal from this site, in eV", "methods_and_checks": ["A model of a step in thermal atomic layer etching. Materials and reagents are varied systematically, so this pair needn't be a known or workable etch. Each value is the energy of its equation's right side less the left, so a large positive one is a very unfavourable step. What isn't in square brackets is a gas. Each gas is the one written molecule, though some would condense or form dimers, as those of Al and Ga do strongly. Plane-wave PAW DFT, with no zero-point terms. Learned potentials proposed the structures, r²SCAN+rVV10 converged them, and any other method is a single point on those. RPBE has no dispersion term, so can put a state that dispersion binds, as it does a large adsorbed molecule, far too high. This sort missed our check against the temperatures at which chlorosilanes and TiCl₄ begin to etch fluoride powders, which tests only an order. Over 17 cases, the energy of an atom's whole removal from one flat face in r²SCAN+rVV10 put 28 of 38 like pairs (74%) in the measured order, where the mark was 75% and chance gives 50%. Those cases rest on seven slabs, and no other ligand or sort of surface was tested. With two or more ligands on the atom, one search alone can miss a far lower form. "], "members": [{"member": "1", "note": "[surface] + iPrOH → [vacancy] + ZnF(OiPr) + HF. Around the vacancy, 1 of the surface's own O has changed site. That state's energy includes this, on which the methods can differ much. The whole face can rebuild to a lower form.", "r²SCAN+rVV10": 3.03, "HSE06-D3(BJ)": 2.88, "rev-vdW-DF2": 2.47, "RPBE": 1.77, "ωB97M-V": 2.99}, {"member": "2", "note": "[surface] + 2 iPrOH → [vacancy] + Zn(OiPr)₂ + 2 HF. Around the vacancy, 1 of the surface's own O has changed site. That state's energy includes this, on which the methods can differ much. The whole face can rebuild to a lower form.", "r²SCAN+rVV10": 3.36, "HSE06-D3(BJ)": 3.21, "rev-vdW-DF2": 2.8, "RPBE": 2.24, "ωB97M-V": 3.35}], "agreement": {"margin": 0.03, "all methods but RPBE": {"on_each_member's_sign": {"agree": 2, "disagree": 0}, "on_each_pair's_order": {"agree": 1, "disagree": 0}}, "all methods": {"on_each_member's_sign": {"agree": 2, "disagree": 0}, "on_each_pair's_order": {"agree": 1, "disagree": 0}}, "HSE06-D3(BJ) against r²SCAN+rVV10": {"on_each_member's_sign": {"agree": 2, "disagree": 0}, "on_each_pair's_order": {"agree": 1, "disagree": 0}, "mean_difference": -0.15, "mean_absolute_difference_as_percent_of_the_mean_size": 4.7, "mean_absolute_difference_in_changes_between_members_as_percent_of_their_mean_size": 0.0}, "rev-vdW-DF2 against r²SCAN+rVV10": {"on_each_member's_sign": {"agree": 2, "disagree": 0}, "on_each_pair's_order": {"agree": 1, "disagree": 0}, "mean_difference": -0.56, "mean_absolute_difference_as_percent_of_the_mean_size": 17.5, "mean_absolute_difference_in_changes_between_members_as_percent_of_their_mean_size": 0.0}, "ωB97M-V against r²SCAN+rVV10": {"on_each_member's_sign": {"agree": 2, "disagree": 0}, "on_each_pair's_order": {"agree": 1, "disagree": 0}, "mean_difference": -0.025, "mean_absolute_difference_as_percent_of_the_mean_size": 0.8, "mean_absolute_difference_in_changes_between_members_as_percent_of_their_mean_size": 9.1}, "RPBE against r²SCAN+rVV10": {"on_each_member's_sign": {"agree": 2, "disagree": 0}, "on_each_pair's_order": {"agree": 1, "disagree": 0}, "mean_difference": -1.19, "mean_absolute_difference_as_percent_of_the_mean_size": 37.2, "mean_absolute_difference_in_changes_between_members_as_percent_of_their_mean_size": 42.4}}}]}